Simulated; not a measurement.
{"material": "amorphous SiO₂/largely crystalline HfO₂ with an oxide layer of 75% Mg and 25% Sr", "family": "dipole layers between amorphous silica and largely crystalline hafnia", "design": {"dopant": "Sr", "codopant": "Mg", "share": 75}, "added_cations_1e14_per_cm2": {"Mg": 5.44, "Sr": 1.81}, "method": "Learned potentials made this structure. NEP89 quenched the two films, and PET-MAD relaxed them, and then, with every mass set to 25 u, melted the middle of the stack at 5000 K, held it at 3200 K for 4.5 ps, cooled it to 1400 K in 9 ps and then to 100 K, and relaxed it. r²SCAN at 500 eV (PAW, Γ point, dipole correction) then relaxed it for up to 12 steps, towards 0.12 eV/Å. Atoms tagged 0 stayed where the potentials put them, and those tagged 2 moved as one body. The undoped stacks' and crystalline oxides' values were calculated beforehand in the DFT code, with the same PAW files. A threshold shift is the vacuum step of a blank, which is the same stack with a layer of HfO₂, less this stack's.", "check_against_measurements": "This method missed its check: for six elements, differences between mean shifts were 0.32 V off, where 0.25 was allowed and predicting no change gives 0.44. That supports a large change's direction, and not its size. The other quantities are unchecked. Measured with Sr alone, in other stacks: the most negative of five caps of unknown dose (Kirsch et al., Applied Physics Letters, 2008), whose shifts were 0.25 to 0.6 V in size (Sivasubramani et al., VLSI Symposium 2007).", "limits": "There is no silicon channel, gate metal or fixed charge, and the layer was put at the interface by hand. The potentials have no explicit long-range electrostatics. PET-MAD's energies favour large dipoles more than r²SCAN's do, so it probably exaggerates differences between layers. The slab's free faces can set its gap. The melt's height is fixed by an assumed volume for each oxide, which the added thickness mostly repeats.", "note": "This is one small glass. Its step scatters from glass to glass by 0.6 to 1.2 V, depending on the layer, so only the mean of many is a prediction. A state's shares are as the DFT code divides it among the atoms, and another division would give other shares.", "zero_of_the_shifts": "The blank only adds HfO₂ to HfO₂, which should shift nothing, yet its vacuum step lies 0.26 ± 0.05 V from that of the stack with no layer, for an unknown cause. So the zero of these shifts is unsure by about that much, and those from the blank were mostly more negative than the measured ones.", "threshold_shift_of_all_cells_V": {"mean": -0.595, "standard_error": 0.08, "cells": 128, "mean_from_the_stack_with_no_layer": -0.33}, "r2SCAN": {"vacuum_step_hafnia_less_silica_eV": -1.415, "slab_gap_eV": 4.126, "highest_filled_state_shares": {"O": 0.95, "Si": 0.03, "Hf": 0.0, "Mg": 0.01, "Sr": 0.01}, "lowest_empty_state_shares": {"O": 0.46, "Si": 0.02, "Hf": 0.47, "Mg": 0.04, "Sr": 0.01}, "threshold_shift_V": -0.491, "largest_force_left_eV_per_angstrom": 0.083, "dopants": {"Mg": {"effective_coordination_number": 4.0, "oxygen_bond_angstrom": 2.013, "share_of_its_oxygens_on_Si": 0.54, "share_of_its_oxygens_on_Hf": 0.54}, "Sr": {"effective_coordination_number": 5.26, "oxygen_bond_angstrom": 2.511, "share_of_its_oxygens_on_Si": 0.67, "share_of_its_oxygens_on_Hf": 0.58}}, "Si_O_Si_bridges": 40, "oxygens_on_one_Si": 16, "O_O_bonds": 0}, "structure_from_the_learned_potentials": {"cell_angstrom": [10.5, 10.5, 28.0], "elements": "O O O O O Si O Si O O O O Si O Si O Si O Si O O O O Si O Si Si Si O Si O O O Si O Si Si O Si Si O O Si O O Si O Si O O O O O O O Si Si O O O O Si O O O O O O Si O O Si O Hf O O O O Hf Hf O O Hf O O Hf O O Hf O Hf O O O O O Hf O Hf O O O O O O O Hf O O O Hf Hf Hf O O Hf O Hf Hf O O O Hf Hf Hf O O O O O O Hf Hf Hf O O Hf O O O O O O Hf Mg O Mg O Mg O O Mg O O Mg O O Sr Mg Sr", "tags": "0001011101010110011000000001011011100000001011011100110001011111101111011222212112112211212122221211222212212112211212122211112221121112111112121111111111111111", "positions_angstrom": [[1.98, 3.914, 7.764], [7.871, 2.614, 7.882], [5.545, 5.747, 6.386], [4.531, 7.524, 9.537], [4.013, 0.08, 5.806], [10.137, 0.99, 11.218], [0.771, 5.095, 9.9], [1.221, 4.782, 16.08], [9.98, 6.447, 5.004], [7.457, 6.262, 14.509], [4.756, 4.007, 8.154], [4.692, 0.751, 11.915], [0.583, 4.335, 8.494], [6.599, 9.172, 10.193], [3.671, 6.726, 15.816], [0.914, 9.46, 8.744], [7.845, 2.907, 6.267], [9.714, 2.198, 12.317], [1.951, 0.081, 9.38], [8.814, 4.104, 5.746], [8.344, 1.584, 5.432], [6.611, 7.559, 8.063], [1.002, 4.284, 5.351], [5.262, 9.753, 6.422], [1.362, 9.98, 6.23], [8.335, 0.04, 5.954], [10.143, 5.045, 5.845], [6.592, 9.06, 11.813], [5.351, 8.254, 5.799], [7.016, 4.066, 11.101], [7.063, 10.228, 12.805], [2.798, 0.661, 8.058], [9.634, 6.136, 12.921], [3.788, 9.944, 11.808], [4.166, 3.051, 13.161], [9.176, 7.733, 5.643], [5.084, 4.227, 6.584], [10.095, 8.07, 6.94], [2.203, 3.553, 6.176], [0.196, 9.522, 7.295], [6.27, 3.27, 6.016], [4.989, 9.603, 8.009], [4.796, 2.347, 11.897], [9.394, 0.018, 7.209], [8.944, 1.208, 10.049], [4.474, 4.165, 9.703], [2.123, 1.965, 5.871], [1.86, 5.177, 11.113], [4.902, 8.705, 12.041], [3.319, 5.131, 10.299], [6.756, 10.362, 6.293], [8.835, 9.25, 5.025], [1.566, 4.011, 12.164], [2.767, 9.843, 13.027], [10.26, 2.956, 8.667], [2.582, 0.539, 6.458], [6.294, 7.138, 6.516], [3.002, 9.823, 10.398], [7.734, 7.048, 5.835], [7.382, 7.702, 12.354], [8.267, 3.756, 10.167], [8.057, 6.349, 12.977], [7.396, 5.018, 12.32], [2.13, 6.147, 15.738], [1.088, 1.105, 10.335], [10.331, 5.324, 7.447], [4.221, 2.741, 10.42], [2.052, 6.648, 11.767], [8.804, 2.556, 9.188], [5.823, 4.816, 10.342], [3.7, 4.014, 5.768], [5.65, 8.474, 9.004], [10.485, 5.201, 17.078], [1.793, 7.281, 21.468], [5.291, 0.598, 22.996], [0.043, 0.912, 21.169], [5.29, 3.405, 22.933], [8.844, 4.796, 19.034], [8.794, 2.031, 21.463], [5.482, 1.005, 17.421], [7.103, 2.274, 17.326], [1.791, 0.598, 22.991], [3.44, 3.613, 18.862], [7.336, 10.24, 17.129], [5.294, 8.658, 22.942], [5.294, 7.282, 21.472], [1.734, 2.123, 19.247], [1.45, 8.923, 15.157], [3.544, 9.947, 22.567], [1.661, 8.376, 18.994], [0.044, 9.949, 22.565], [6.453, 2.655, 11.76], [3.542, 0.913, 21.175], [8.793, 5.846, 22.993], [5.288, 5.845, 22.995], [7.047, 8.69, 20.99], [1.777, 1.528, 17.11], [0.042, 6.165, 21.173], [6.619, 4.588, 15.2], [0.246, 10.43, 17.561], [1.791, 5.845, 22.989], [3.542, 6.165, 21.173], [1.789, 3.405, 22.928], [7.042, 6.166, 21.18], [5.268, 10.012, 18.736], [3.536, 3.435, 20.978], [0.04, 4.694, 22.558], [5.445, 2.226, 19.358], [0.042, 8.685, 20.987], [7.002, 7.529, 17.3], [0.161, 3.813, 18.83], [3.539, 4.695, 22.559], [5.291, 2.031, 21.466], [8.725, 10.183, 19.242], [1.856, 4.782, 19.28], [7.044, 9.948, 22.571], [5.336, 7.565, 19.388], [1.791, 2.03, 21.46], [8.82, 1.054, 17.782], [1.796, 8.656, 22.937], [8.791, 3.407, 22.932], [0.038, 3.436, 20.975], [3.185, 10.002, 15.024], [7.157, 8.902, 18.841], [0.966, 8.616, 16.997], [7.414, 3.041, 14.422], [7.041, 3.439, 20.98], [7.043, 0.916, 21.182], [8.794, 8.657, 22.945], [4.806, 5.546, 15.739], [10.362, 2.388, 17.287], [7.041, 4.696, 22.564], [7.006, 3.629, 18.861], [3.694, 8.723, 18.812], [8.635, 7.469, 19.323], [8.797, 0.599, 22.992], [8.732, 6.354, 17.658], [2.823, 9.985, 17.22], [5.167, 4.664, 18.707], [5.017, 0.145, 15.634], [8.75, 2.302, 19.354], [3.551, 8.689, 20.986], [9.757, 7.786, 16.704], [8.794, 7.284, 21.473], [0.126, 9.849, 19.506], [2.219, 1.34, 15.145], [3.834, 7.038, 11.122], [3.765, 7.272, 17.375], [7.803, 1.643, 13.002], [2.101, 3.722, 16.973], [3.763, 2.058, 17.466], [10.263, 4.105, 12.995], [4.079, 8.002, 14.919], [0.839, 4.059, 14.7], [2.327, 2.987, 13.803], [7.254, 4.923, 17.045], [10.071, 10.084, 11.924], [6.64, 8.822, 15.152], [5.512, 6.313, 17.808], [0.621, 8.273, 12.897]]}, "structure_after_r2SCAN": {"cell_angstrom": [10.5, 10.5, 28.0], "elements": "O O O O O Si O Si O O O O Si O Si O Si O Si O O O O Si O Si Si Si O Si O O O Si O Si Si O Si Si O O Si O O Si O Si O O O O O O O Si Si O O O O Si O O O O O O Si O O Si O Hf O O O O Hf Hf O O Hf O O Hf O O Hf O Hf O O O O O Hf O Hf O O O O O O O Hf O O O Hf Hf Hf O O Hf O Hf Hf O O O Hf Hf Hf O O O O O O Hf Hf Hf O O Hf O O O O O O Hf Mg O Mg O Mg O O Mg O O Mg O O Sr Mg Sr", "tags": "0001011101010110011000000001011011100000001011011100110001011111101111011222212112112211212122221211222212212112211212122211112221121112111112121111111111111111", "positions_angstrom": [[1.98, 3.914, 7.764], [7.871, 2.614, 7.882], [5.545, 5.747, 6.386], [4.489, 7.472, 9.522], [4.013, 0.08, 5.806], [10.094, 0.82, 11.117], [0.77, 5.079, 9.904], [1.011, 4.398, 15.914], [9.98, 6.447, 5.004], [7.451, 5.986, 14.521], [4.756, 4.007, 8.154], [4.595, 0.586, 12.03], [0.583, 4.335, 8.494], [6.58, 9.067, 10.19], [3.434, 6.329, 15.55], [0.914, 9.46, 8.744], [7.845, 2.907, 6.267], [9.657, 1.963, 12.253], [1.974, 0.053, 9.362], [8.814, 4.104, 5.746], [8.344, 1.584, 5.432], [6.611, 7.559, 8.063], [1.002, 4.284, 5.351], [5.262, 9.753, 6.422], [1.362, 9.98, 6.23], [8.335, 0.04, 5.954], [10.143, 5.045, 5.845], [6.571, 8.834, 11.785], [5.351, 8.254, 5.799], [6.968, 3.838, 11.136], [7.067, 9.942, 12.817], [2.798, 0.661, 8.058], [9.504, 5.796, 12.719], [3.756, 9.76, 11.739], [4.203, 2.952, 13.142], [9.176, 7.733, 5.643], [5.084, 4.227, 6.584], [10.095, 8.07, 6.94], [2.203, 3.553, 6.176], [0.196, 9.522, 7.295], [6.27, 3.27, 6.016], [4.989, 9.603, 8.009], [4.773, 2.165, 11.882], [9.394, 0.018, 7.209], [8.95, 1.115, 9.927], [4.468, 4.002, 9.7], [2.123, 1.965, 5.871], [1.881, 5.014, 11.1], [4.884, 8.538, 12.015], [3.325, 4.979, 10.274], [6.756, 10.362, 6.293], [8.835, 9.25, 5.025], [1.571, 3.774, 12.05], [2.616, 9.521, 12.815], [10.26, 2.956, 8.667], [2.582, 0.539, 6.458], [6.294, 7.138, 6.516], [3.092, 9.794, 10.277], [7.734, 7.048, 5.835], [7.277, 7.405, 12.3], [8.287, 3.655, 10.261], [7.963, 6.071, 12.969], [7.142, 4.721, 12.481], [1.853, 5.823, 15.601], [1.095, 1.019, 10.356], [10.331, 5.324, 7.447], [4.204, 2.563, 10.394], [2.114, 6.438, 11.819], [8.814, 2.52, 9.176], [5.813, 4.631, 10.369], [3.7, 4.014, 5.768], [5.606, 8.433, 8.99], [10.238, 4.753, 16.872], [1.529, 6.774, 21.219], [5.026, 0.091, 22.747], [-0.222, 0.404, 20.921], [5.026, 2.898, 22.685], [8.53, 4.328, 18.749], [8.53, 1.524, 21.214], [5.244, 0.566, 17.226], [6.875, 1.805, 17.117], [1.526, 0.091, 22.742], [3.144, 3.161, 18.626], [7.089, 9.789, 16.918], [5.03, 8.151, 22.693], [5.03, 6.775, 21.224], [1.466, 1.664, 18.999], [1.16, 8.59, 14.878], [3.28, 9.439, 22.319], [1.414, 7.885, 18.716], [-0.22, 9.441, 22.317], [6.431, 2.38, 11.671], [3.278, 0.405, 20.927], [8.529, 5.338, 22.744], [5.024, 5.337, 22.747], [6.783, 8.183, 20.742], [1.521, 1.066, 16.891], [-0.222, 5.657, 20.925], [6.394, 4.236, 14.852], [-0.004, 9.956, 17.306], [1.527, 5.337, 22.74], [3.278, 5.658, 20.924], [1.525, 2.898, 22.68], [6.778, 5.659, 20.932], [5.011, 9.524, 18.489], [3.272, 2.927, 20.73], [-0.224, 4.187, 22.309], [5.212, 1.73, 19.119], [-0.222, 8.178, 20.739], [6.731, 7.096, 17.068], [-0.15, 3.338, 18.611], [3.275, 4.188, 22.311], [5.027, 1.523, 21.218], [8.478, 9.705, 19.015], [1.552, 4.315, 19.05], [6.78, 9.441, 22.323], [5.074, 7.066, 19.152], [1.527, 1.523, 21.211], [8.589, 0.581, 17.558], [1.532, 8.149, 22.688], [8.527, 2.899, 22.683], [-0.226, 2.929, 20.726], [2.953, 9.615, 14.825], [6.901, 8.431, 18.613], [0.736, 8.13, 16.7], [7.26, 2.644, 14.326], [6.777, 2.932, 20.732], [6.779, 0.408, 20.933], [8.53, 8.15, 22.696], [4.536, 5.144, 15.362], [10.123, 1.947, 17.039], [6.777, 4.188, 22.316], [6.727, 3.166, 18.609], [3.452, 8.237, 18.571], [8.376, 6.979, 19.058], [8.533, 0.092, 22.744], [8.444, 5.899, 17.365], [2.559, 9.515, 16.967], [4.888, 4.187, 18.478], [4.778, -0.264, 15.424], [8.533, 1.835, 19.118], [3.287, 8.181, 20.737], [9.507, 7.344, 16.466], [8.53, 6.777, 21.224], [-0.141, 9.282, 19.223], [2.036, 0.972, 14.929], [3.883, 6.846, 11.122], [3.601, 6.84, 17.104], [7.793, 1.314, 12.95], [1.935, 3.32, 16.73], [3.493, 1.568, 17.284], [10.233, 3.828, 12.808], [3.797, 7.617, 14.66], [0.693, 3.705, 14.51], [2.288, 2.712, 13.726], [6.897, 4.491, 16.769], [9.949, 9.878, 11.721], [6.41, 8.442, 14.991], [5.279, 5.825, 17.554], [0.456, 8.009, 12.626]]}, "run_times": ["melt and quench of 2 cells with the learned potential PET-MAD, 64 runs (160 atoms): 2,382 to 5,599 s each on 4 vCPUs (AMD EPYC, Intel Xeon).", "r²SCAN relaxation, 128 runs (160 atoms): 110 to 929 s each on 16 vCPUs (AMD EPYC, Intel Xeon).", "HSE06 single point, 4 runs (160 atoms): 426 to 671 s each on 16 vCPUs (AMD EPYC)."]}